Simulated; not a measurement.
{"formula": "Mg2ZnTe3", "space_group": "Cc", "property": "point defect", "of": {"defect": "Zn on Te's site", "site": ["Te", "4a", 0.3824, 0.077, 0.1364]}, "method": {"name": "DD-RSH-CAM supercell at one k-point, with the atoms held where r²SCAN+rVV10 left them after a search in PBEsol, and corrected for its size", "program": "VASP 6.6.1, with our DFT code for the band gap and the permittivities, and pydefect 0.10.1 for the correction", "known_error": "This sort of defect wasn't checked systematically, but donors' levels deeper than 0.1 eV were 0.4 eV from measured ones on average, and anion vacancies' 0.2 eV."}, "notes": ["VASP then ran DD-RSH-CAM on seven of the defect's structures and on the perfect cell, with the atoms held. Those are the states that were stable in r²SCAN or might become so, and the hybrid hasn't tested any other charge. The valence-band top is the perfect cell's highest level, moved by r²SCAN's step from its k-point to the true top, and the gap of 3.5 eV is DD-RSH-CAM's by our DFT code. These values leave out spin–orbit coupling, which narrows the ground state's gap by 0.25 eV. DD-RSH-CAM's share of exact exchange falls from 100% at short range to 17% at long range, which is the inverse of the crystal's electronic permittivity, and is half way between at 0.4 Å.", "Only the nearest neighbours are listed, so longer bonds may be left out.", "The remaining notes are on the crystal's structure and ground state.", "The gap in r²SCAN+rVV10 is typically 20 to 30% too narrow, by our tests.", "With spin–orbit coupling a gap in r²SCAN+rVV10 is usually too narrow, so it needn't be nearer the real one than the gap without."], "caution": "Some of these results are doubtful; see the notes after them.", "structure": {"cell": {"a": 7.737, "b": 13.444, "c": 7.714, "beta": 109.17}, "sites": [["Mg", "4a", 0, 0.0841, 0], ["Mg", "4a", 0.0006, 0.253, 0.5006], ["Zn", "4a", 0.0012, 0.4199, 0.0014], ["Te", "4a", 0.3633, 0.4159, 0.1189], ["Te", "4a", 0.3799, 0.2421, 0.6199], ["Te", "4a", 0.3824, 0.077, 0.1364]], "relaxed_in": "r²SCAN+rVV10", "starting_structure": "a calculated one from the Alexandria database"}, "values": {"host_band_gap_eV": 3.54, "stable_charges": [2, 1, 0, -1, -2], "transition_levels": [{"charges": "+2/+1", "above_valence_band_eV": 1.6, "below_conduction_band_eV": 1.94}, {"charges": "+1/0", "above_valence_band_eV": 1.7, "below_conduction_band_eV": 1.84}, {"charges": "0/-1", "above_valence_band_eV": 2.49, "below_conduction_band_eV": 1.05}, {"charges": "-1/-2", "above_valence_band_eV": 3.01, "below_conduction_band_eV": 0.53}]}, "ground_state": {"method": "r²SCAN+rVV10", "program": "our DFT code", "energy_above_hull_meV_per_atom": 14, "magnetic_order": "none"}, "notes_on_the_results": {"notes": ["Charges from +2 to −4 were calculated, in a supercell of 48 atoms whose images lie 11.8 Å apart. There, at one mean-value k-point, away from Γ, VASP relaxed 25 defect structures with PBEsol, and then, with r²SCAN+rVV10, the best at each charge that the defect held. A relaxation stops, often at its first step in the second functional, once it is predicted to gain under 4 meV more in the first or 8 meV in the second, and that gain is counted. One that runs out of steps may have up to 50 meV left. The size correction (after Kumagai and Oba) uses a static permittivity of 8.2. Of two sites it is on the one that is lowest at a charge of −4, by 0.61 eV in PBEsol. Its other charges were started only there, and on another site its levels may differ.", "As the Fermi level rises through the gap, the defect's charge goes from +2 to +1, then 0, then −1, then −2. (+2/+1) lies 1.60 eV above the valence-band top and 1.94 eV below the conduction-band bottom. (+1/0) lies 1.70 eV above the valence-band top and 1.84 eV below the conduction-band bottom. (0/−1) lies 2.49 eV above the valence-band top and 1.05 eV below the conduction-band bottom. (−1/−2) lies 3.01 eV above the valence-band top and 0.53 eV below the conduction-band bottom.", "Counting from the valence-band top, the study from r²SCAN+rVV10's energies, in HSE06's gap of 2.9 eV, has (+2/+1) at 1.05 eV; (+1/0) at 1.24 eV; (0/−1) at 2.05 eV; (−1/−2) at 2.64 eV. That puts (+2/+1) 1.87 eV, (+1/0) 1.69 eV, (0/−1) 0.88 eV and (−1/−2) 0.29 eV below HSE06's conduction-band bottom.", "At a charge of −2, it has 2 Zn at 2.34 Å and 2 Mg at 2.68 Å, where Te had 2 Zn at 2.65 Å and 2 Mg at 2.79 Å, and lies 0.4 Å off the site, and 2 Mg atoms have moved 0.7 Å off their sites. At a charge of −1, with one unpaired electron and 58% of the atoms' spin on two Zn and one Mg, it has 2 Zn at 2.39 to 2.45 Å and 2 Mg at 2.71 to 2.74 Å, where Te had 2 Zn at 2.65 Å and 2 Mg at 2.79 Å, and lies 0.4 Å off the site, and one Zn atom has moved 0.9 Å off its site. At a charge of 0, it has 2 Zn at 2.44 Å and 2 Mg at 2.86 Å, where Te had 2 Zn at 2.65 Å and 2 Mg at 2.79 Å, and lies 0.4 Å off the site, and one Zn atom has moved 0.8 Å off its site. At a charge of +1, with one unpaired electron and 60% of the atoms' spin on three Zn, it has 2 Zn at 2.49 Å and 1 Mg at 3.22 Å, where Te had 2 Zn at 2.65 Å and 2 Mg at 2.79 Å (of which 1 Mg is now 3.88 Å away), and lies 0.7 Å off the site. At a charge of +2, it has 2 Zn at 2.81 to 2.85 Å, 1 Mg at 3.10 Å and 1 Te at 3.30 Å, where Te had 2 Zn at 2.65 Å and 2 Mg at 2.79 Å (of which 1 Mg is now 4.65 Å away), and lies 1.3 Å off the site.", "It didn't settle on every site, so a lower one may have been missed.", "The charge +1 is stable by only 0.05 eV, which is within this method's error, so it may not be stable at all."]}, "run_times": {"this_property": ["Our DFT code, r²SCAN DFPT permittivity and Born charges with their ground state (12 atoms, 36 k-points, further k-points of its own for the field's response): 7.0 min on 4 vCPUs (Intel Xeon Platinum 8259CL).", "Our DFT code, RPA@r²SCAN dielectric matrix at one q-point with its ground state (12 atoms, 1 k-point, 1,581 empty bands, 150 eV screening cutoff): 90 s on 16 vCPUs (Intel Xeon).", "Our DFT code, DD-RSH-CAM single point (12 atoms, 3×3×3 k-mesh): 69 s on 16 vCPUs (AMD EPYC).", "Our DFT code, DD-RSH-CAM's screened stand-in single point with band energies (12 atoms, 3×3×3 k-mesh, bands at 3 k-points): 2.5 min on 16 vCPUs (Intel Xeon 6975P-C).", "Our DFT code, r²SCAN single point, 2 runs (12 atoms): 28 s (3×3×3 k-mesh) and 40 s (5×5×5 k-mesh) on 4 vCPUs.", "Our DFT code, r²SCAN single point with band energies, 3 runs (12 atoms): from 17 s (4×4×4 k-mesh, bands at 4 k-points) to 2.6 min (3×3×3 k-mesh, bands at 80 k-points) on 4 vCPUs, summing to 3.2 min.", "Our DFT code, HSE06 single point with band energies (12 atoms, 3×3×3 k-mesh, bands at 3 k-points): 75 s on 16 vCPUs (AMD EPYC).", "Our DFT code, r²SCAN DFPT Γ-point phonons, permittivity and Born charges with their ground state (12 atoms, 36 k-points, further k-points of its own for the field's response): 8.8 min on 4 vCPUs (Intel Xeon Platinum 8259CL).", "pydefect, finite-size charge corrections, 40 runs: 2 to 6 s each on 4 vCPUs, summing to 99 s.", "Its runs, timed or not, include those on the perfect crystal, and the semilocal search for the defect's structures."]}}